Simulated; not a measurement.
{"formula": "C4H4CoN2O6V2", "space_group": "C2/c", "property": "altermagnetism and spin splitting", "method": {"name": "r²SCAN+rVV10", "program": "dft", "known_error": "Its classing of a given order agreed with a second analysis for all 137 antiferromagnets in our tests, and r²SCAN overstated the largest splitting by 40% in the one metal that we set against photoemission (Yang et al., arXiv:2405.12575)."}, "notes": ["The remaining notes are on the crystal's structure and ground state.", "Without a U, the gap in r²SCAN+rVV10 of a compound with moments on an open d shell can be several times too narrow.", "r²SCAN+rVV10 can choose the wrong magnetic order, or give one to a crystal that really has none."], "caution": "The crystal's structure or ground state is in some doubt; see the notes after the results.", "values": {"is_altermagnet": true, "largest_spin_moment_within_a_sphere_μB": 2.49, "wave_type": "d", "mean_splitting_in_the_top_1_eV_of_filled_states_eV": 0.018, "mean_splitting_in_the_bottom_1_eV_of_empty_states_eV": 0.029, "largest_splitting_in_those_filled_states_eV": 0.101, "is_clearly_below_other_sorts_of_order": true, "best_other_order_less_best_altermagnet_meV_per_magnetic_atom": 0.6}, "structure": {"cell": {"a": 12.778, "b": 9.746, "c": 6.988, "beta": 111.73}, "sites": [["Co", "4c", 0.25, 0.25, 0], ["V", "8f", 0.1062, 0.0239, 0.1927], ["C", "4e", 0, 0.415, 0.25], ["C", "4e", 0, 0.6876, 0.25], ["C", "8f", 0.0992, 0.4884, 0.3387], ["O", "8f", 0.0598, 0.0465, 0.4223], ["O", "8f", 0.1728, 0.1649, 0.1788], ["O", "8f", 0.1987, 0.0991, 0.8077], ["N", "8f", 0.0992, 0.3739, 0.839], ["H", "4e", 0, 0.304, 0.25], ["H", "4e", 0, 0.7985, 0.25], ["H", "8f", 0.1798, 0.4377, 0.4106]], "relaxed_in": "r²SCAN+rVV10", "starting_structure": "a measured one from the Crystallography Open Database"}, "ground_state": {"method": "r²SCAN+rVV10", "program": "dft", "energy_above_hull_meV_per_atom": 150, "magnetic_order": "antiferromagnetic"}, "notes_on_the_results": {"notes": ["In the calculated order, spins are opposed in all of the Co–Co pairs at 6.00 Å and in all at 6.04 Å. The real crystal's pattern can be another.", "It is an altermagnet, of d-wave type. No translation or inversion takes one spin's atoms to the other's, but a twofold rotation does. So the two spins' bands are split, with a sign that changes across two surfaces through Γ. Of the orders that were searched, the best that isn't an altermagnet lies 0.6 meV per Co higher. That compares the best order of each sort on the structure and k-points of the search's rougher runs, and so leaves out what each gains by relaxing. An order that alternates from cell to cell is no altermagnet. For each of the 5 distinct ways to double the cell, the one that is most like this order was also run, with no atom moved from this order's own relaxed structure. The lowest of those, which alternates across the (1 1 −1) planes, lies 0.6 meV per Co higher. The energy that is given for the best other order counts the lowest of the doubled cells too.", "The splittings leave out spin–orbit coupling, and are between each band and the same band of the other spin at its k-point. A mean splitting is over a mesh of 251 k-points that is skewed to keep off the planes where symmetry allows no splitting. The largest splitting found in the top 1 eV of the filled states is 0.10 eV, between −0.99 and −0.89 eV from the valence top, at a point near k = (0.55, 0.36, −0.36). Bands are paired in order of energy, which understates a splitting where they cross. Here k is in the reciprocal axes of the conventional cell.", "The remaining notes are on the crystal's structure and ground state.", "Learned potentials relaxed some other structures of this formula and put them higher, and DFT didn't calculate them, so one may still be lower."]}, "run_times": {"this_property": ["r²SCAN+rVV10 single point with band energies (38 atoms, 120 k-points, bands at 125 k-points, spin-polarised): 87 s on 16 vCPUs (AMD EPYC).", "r²SCAN+rVV10 single point, 6 runs (spin-polarised): from 48 s (38 atoms, 64 k-points) to 2.8 min (76 atoms, 32 k-points) on 16 vCPUs (AMD EPYC), summing to 9.2 min.", "Together these used 2.8 vCPU-hours."]}}